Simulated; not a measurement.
{"material": "amorphous Hf₀.₉Zr₀.₁O₂ on Si", "family": "amorphous insulators on silicon, germanium and other cubic channels", "design": {"channel": "Si", "host": "Hf", "guest": "Zr", "share": 0.1, "nitrogen": 0}, "what": "one periodic stack of amorphous Hf₀.₉Zr₀.₁O₂ and Si(001), with two interfaces", "formula": "Hf33Zr4O90Si88", "method": "A stack is periodic, with two abrupt interfaces on Si(001), and has no native oxide, interlayer, hydrogen or fixed charge. The insulator has just enough extra anions to take the electrons of the faces' cut bonds. The insulator was melted and quenched between the faces by the learned potential PET-MAD, with every mass set to 25 u, under restraints that keep the channel whole, its back bonds free of anions, the anions apart and the film unpolarised. Then r²SCAN relaxed it for up to about eight steps at one k-point, with the channel's inner planes held, and lined up the two sides by the potentials at their atoms. The insulator's edges are medians over 6 cells of the glass alone, which PET-MAD quenched and r²SCAN relaxed. They are from PBE0 with 1/ε∞ of exact exchange, in one snapshot of PET-MAD's zero-point and 300 K vibrations. The channel's edges are HSE06's at r²SCAN's lattice, with the valence edge raised as spin–orbit coupling raises r²SCAN's. The code is our DFT code, but for the channel's lattice and spin–orbit shift and the glass's ε∞, which are VASP's.", "check_against_measurements": {"summary": "This method failed its check, against internal photoemission from one group on 12 channels and photoemission from seven groups on silicon. Between channels, a change in the insulator's conduction edge over the channel's valence edge was 0.68 eV off (root mean square), where 0.5 was allowed and predicting no change gives 0.70. A change of insulator was 0.69 eV off for electrons, against 0.64, and 0.87 for holes, against 0.92. Without silica, both were about twice as far off as predicting no change. Against internal photoemission, the conduction edges of insulators other than silica lay 0.5 eV too low on silicon, on average, and 0.5 eV too high on germanium. Barriers for holes were 0.7 eV too high on average, and Al₂O₃'s and HfO₂'s on silicon 0.9 to 2.3 eV too high. Nine of the alloy channels weren't compared, SiGe among them. The channel's gap, which the barrier for electrons subtracts, is unchecked, as are the density, the permittivity and the bonds.", "properties": {}}, "caveats": ["The potential feels no long-range field, and it sets where the ions near the interface end up, and so the interface's dipole. Melting eight pairs again in r²SCAN moved their mean barriers by up to 0.7 eV, and the standard errors leave that out.", "A stack has a gap if r²SCAN gives it over 0.3 eV at its one k-point. The others are averaged in, and the mean is unsound if they are the majority.", "By our own rule, a cell is partly crystallised if its cations' strongest Bragg peak is over half a perfect crystal's. Glassy ones have 0.15 to 0.4 of it, and some lie between.", "The hybrid's gaps of these glasses can miss those of real films by about 2 eV either way. Silica's is 9.9 eV against a measured 8.9 (Afanas'ev and Stesmans, 2000)."], "against_photoemission": "This very pair wasn't compared. In the check's HfO₂ on Si, the insulator's conduction edge over the channel's valence edge is 0.65 eV below the median of 3 series of measurements (whose values span 0.1 eV), and the barrier for holes is 1.12 eV above the median of 6 series of measurements (whose values span 0.6 eV). In the check's Hf₀.₉Si₀.₁O₂ on Si, the insulator's conduction edge over the channel's valence edge is 0.25 eV below one group's measured value, and the barrier for holes is 0.63 eV above one group's measured value. This design may miss by another amount.", "this_stack": {"electron_barrier_ev": 1.445, "hole_barrier_ev": 3.563, "r2scan_gap_at_one_k_point_ev": 1.181}, "mean_of_all_stacks": {"electron_barrier_ev": 1.395, "hole_barrier_ev": 3.613, "percent_with_a_gap": 100.0}, "partly_crystallised": false, "strongest_bragg_peak_of_the_cations": 0.257, "mean_atom_of_the_channel_faces": {"bonds_to_insulator_anions": 2.0, "bonds_to_insulator_cations": 0.0, "bonds_along_the_face": 0.0, "share_with_under_four_bonds": 0.0}, "largest_force_left_ev_angstrom": 0.038, "quench_ps": 14.4, "structure_from_learned_potential": {"lattice_angstrom": [[10.88, 0.0, 0.0], [0.0, 10.88, 0.0], [0.0, 0.0, 30.95]], "sites_fractional": [["Si", 0.9967, 0.9774, 0.4378], ["Si", 0.2797, 0.2649, 0.4375], ["Si", 0.0265, 0.5133, 0.4465], ["Si", 0.2221, 0.7329, 0.444], ["Si", 0.5204, 0.0301, 0.4392], ["Si", 0.7386, 0.225, 0.4478], ["Si", 0.4832, 0.4769, 0.4404], ["Si", 0.78, 0.7727, 0.4424], ["Si", 0.1277, 0.3748, 0.3984], ["Si", 0.3831, 0.1276, 0.3917], ["Si", 0.1251, 0.8646, 0.3927], ["Si", 0.375, 0.6284, 0.4004], ["Si", 0.634, 0.3716, 0.3998], ["Si", 0.8785, 0.1242, 0.3993], ["Si", 0.6297, 0.8776, 0.3994], ["Si", 0.882, 0.6216, 0.4], ["Si", 0.0007, 0.2509, 0.3539], ["Si", 0.2506, 0.999, 0.3515], ["Si", 0.9964, 0.7445, 0.3508], ["Si", 0.2518, 0.5024, 0.3535], ["Si", 0.5078, 0.2562, 0.3509], ["Si", 0.7521, 0.0017, 0.3531], ["Si", 0.5012, 0.7516, 0.3547], ["Si", 0.7524, 0.5009, 0.3545], ["Si", 0.125, 0.125, 0.3076], ["Si", 0.375, 0.375, 0.3076], ["Si", 0.125, 0.625, 0.3076], ["Si", 0.375, 0.875, 0.3076], ["Si", 0.625, 0.125, 0.3076], ["Si", 0.875, 0.375, 0.3076], ["Si", 0.625, 0.625, 0.3076], ["Si", 0.875, 0.875, 0.3076], ["Si", 0.0, 0.0, 0.2636], ["Si", 0.25, 0.25, 0.2636], ["Si", 0.0, 0.5, 0.2636], ["Si", 0.25, 0.75, 0.2636], ["Si", 0.5, 0.0, 0.2636], ["Si", 0.75, 0.25, 0.2636], ["Si", 0.5, 0.5, 0.2636], ["Si", 0.75, 0.75, 0.2636], ["Si", 0.125, 0.375, 0.2197], ["Si", 0.375, 0.125, 0.2197], ["Si", 0.125, 0.875, 0.2197], ["Si", 0.375, 0.625, 0.2197], ["Si", 0.625, 0.375, 0.2197], ["Si", 0.875, 0.125, 0.2197], ["Si", 0.625, 0.875, 0.2197], ["Si", 0.875, 0.625, 0.2197], ["Si", 0.0, 0.25, 0.1758], ["Si", 0.25, 0.0, 0.1758], ["Si", 0.0, 0.75, 0.1758], ["Si", 0.25, 0.5, 0.1758], ["Si", 0.5, 0.25, 0.1758], ["Si", 0.75, 0.0, 0.1758], ["Si", 0.5, 0.75, 0.1758], ["Si", 0.75, 0.5, 0.1758], ["Si", 0.125, 0.125, 0.1318], ["Si", 0.375, 0.375, 0.1318], ["Si", 0.125, 0.625, 0.1318], ["Si", 0.375, 0.875, 0.1318], ["Si", 0.625, 0.125, 0.1318], ["Si", 0.875, 0.375, 0.1318], ["Si", 0.625, 0.625, 0.1318], ["Si", 0.875, 0.875, 0.1318], ["Si", 0.0009, 0.9945, 0.0882], ["Si", 0.2527, 0.2504, 0.0845], ["Si", 0.001, 0.4977, 0.0873], ["Si", 0.2492, 0.7513, 0.0874], ["Si", 0.4979, 0.0017, 0.0856], ["Si", 0.7478, 0.2528, 0.089], ["Si", 0.4984, 0.4963, 0.0876], ["Si", 0.7527, 0.7518, 0.087], ["Si", 0.1258, 0.3796, 0.0407], ["Si", 0.3754, 0.1229, 0.037], ["Si", 0.1241, 0.8721, 0.0415], ["Si", 0.3696, 0.6195, 0.0448], ["Si", 0.6236, 0.3712, 0.0429], ["Si", 0.8696, 0.1211, 0.0485], ["Si", 0.629, 0.8788, 0.0426], ["Si", 0.876, 0.6209, 0.0435], ["Si", 0.0078, 0.2278, 0.0059], ["Si", 0.2171, 0.0204, 0.9949], ["Si", 0.0177, 0.7243, 0.9992], ["Si", 0.2307, 0.5238, 0.9944], ["Si", 0.5251, 0.2326, 0.995], ["Si", 0.7348, 0.0261, 0.9984], ["Si", 0.5156, 0.7293, 0.0061], ["Si", 0.7257, 0.5202, 0.001], ["Hf", 0.558, 0.6962, 0.6326], ["O", 0.652, 0.3244, 0.6418], ["Hf", 0.5668, 0.4881, 0.7914], ["O", 0.1647, 0.8265, 0.7091], ["O", 0.375, 0.2051, 0.7771], ["O", 0.7053, 0.9807, 0.5354], ["Hf", 0.9072, 0.3473, 0.5394], ["Hf", 0.2129, 0.2491, 0.7411], ["O", 0.0586, 0.3348, 0.7201], ["O", 0.6313, 0.129, 0.9826], ["O", 0.7615, 0.4821, 0.9512], ["O", 0.7137, 0.5895, 0.647], ["O", 0.1633, 0.0103, 0.6384], ["O", 0.21, 0.0698, 0.7275], ["O", 0.2449, 0.3141, 0.8754], ["Hf", 0.8383, 0.814, 0.9073], ["O", 0.9244, 0.391, 0.8], ["O", 0.5232, 0.6082, 0.5807], ["Zr", 0.2325, 0.2517, 0.5527], ["O", 0.6871, 0.456, 0.8446], ["O", 0.9645, 0.6198, 0.7568], ["Hf", 0.0486, 0.6841, 0.6926], ["O", 0.1809, 0.2542, 0.6154], ["O", 0.5093, 0.5585, 0.906], ["O", 0.9341, 0.2957, 0.8753], ["O", 0.2692, 0.7665, 0.8963], ["O", 0.512, 0.4066, 0.7324], ["Hf", 0.5092, 0.4515, 0.5464], ["O", 0.5342, 0.5135, 0.4877], ["Hf", 0.9896, 0.6765, 0.8231], ["O", 0.1462, 0.234, 0.8041], ["Hf", 0.8739, 0.8571, 0.6322], ["O", 0.6709, 0.7398, 0.9108], ["O", 0.3379, 0.4023, 0.5518], ["O", 0.08, 0.0157, 0.4786], ["Hf", 0.0273, 0.1098, 0.6087], ["O", 0.2682, 0.0703, 0.5554], ["O", 0.6205, 0.6263, 0.994], ["Hf", 0.2583, 0.0007, 0.4978], ["O", 0.2827, 0.3379, 0.6898], ["O", 0.6813, 0.1028, 0.7098], ["O", 0.0059, 0.8256, 0.8653], ["Hf", 0.7817, 0.1983, 0.6584], ["Zr", 0.2882, 0.9602, 0.6792], ["O", 0.8606, 0.8059, 0.7975], ["O", 0.5587, 0.0094, 0.7977], ["O", 0.1884, 0.5594, 0.679], ["O", 0.8612, 0.643, 0.8731], ["O", 0.3673, 0.8855, 0.7504], ["O", 0.6263, 0.1264, 0.4566], ["O", 0.9303, 0.2485, 0.9616], ["O", 0.6365, 0.6684, 0.7942], ["O", 0.887, 0.0331, 0.6509], ["Hf", 0.5032, 0.8011, 0.7794], ["O", 0.7851, 0.3265, 0.709], ["O", 0.7927, 0.2563, 0.496], ["O", 0.949, 0.5156, 0.675], ["O", 0.4482, 0.7807, 0.9638], ["Zr", 0.8734, 0.5693, 0.6079], ["O", 0.8095, 0.9936, 0.9527], ["O", 0.9799, 0.447, 0.4904], ["Hf", 0.7826, 0.2926, 0.8301], ["O", 0.9502, 0.7781, 0.9563], ["Zr", 0.5493, 0.1525, 0.7535], ["Hf", 0.6719, 0.1416, 0.5637], ["O", 0.6297, 0.8328, 0.7285], ["O", 0.9661, 0.2489, 0.6497], ["O", 0.2234, 0.9819, 0.9439], ["Hf", 0.9103, 0.4367, 0.7354], ["O", 0.4194, 0.7318, 0.8331], ["O", 0.7463, 0.7359, 0.4914], ["O", 0.2487, 0.461, 0.7669], ["O", 0.7684, 0.9526, 0.8703], ["O", 0.2492, 0.9949, 0.8378], ["O", 0.4672, 0.1883, 0.8664], ["O", 0.4799, 0.301, 0.9507], ["O", 0.003, 0.0487, 0.8809], ["O", 0.4177, 0.6255, 0.7602], ["O", 0.1237, 0.626, 0.9835], ["O", 0.1618, 0.7423, 0.8004], ["O", 0.6394, 0.0822, 0.6242], ["Hf", 0.4006, 0.4022, 0.9059], ["O", 0.8817, 0.7858, 0.6978], ["Hf", 0.1683, 0.9102, 0.8889], ["O", 0.0048, 0.7196, 0.632], ["O", 0.2527, 0.8165, 0.4857], ["Hf", 0.6011, 0.0551, 0.8605], ["Hf", 0.3435, 0.5028, 0.7106], ["O", 0.7187, 0.1961, 0.8848], ["Hf", 0.3096, 0.1719, 0.8364], ["O", 0.0462, 0.2201, 0.5496], ["Hf", 0.1916, 0.9075, 0.7697], ["Hf", 0.8766, 0.1433, 0.9141], ["Hf", 0.0767, 0.3592, 0.8431], ["Hf", 0.6427, 0.4508, 0.6851], ["O", 0.4208, 0.4691, 0.8341], ["O", 0.8275, 0.2075, 0.5854], ["O", 0.7889, 0.4696, 0.5637], ["O", 0.4472, 0.0688, 0.6988], ["Hf", 0.5907, 0.968, 0.6734], ["O", 0.117, 0.5399, 0.8413], ["O", 0.6289, 0.2912, 0.7907], ["O", 0.7367, 0.5375, 0.7381], ["O", 0.0138, 0.4482, 0.5951], ["O", 0.5066, 0.9292, 0.8879], ["O", 0.444, 0.8525, 0.6538], ["O", 0.434, 0.9971, 0.4798], ["Hf", 0.2921, 0.5943, 0.8108], ["Hf", 0.455, 0.7582, 0.9004], ["O", 0.5652, 0.2784, 0.5491], ["O", 0.3767, 0.3734, 0.4501], ["Hf", 0.6992, 0.5601, 0.8984], ["O", 0.4851, 0.57, 0.6722], ["O", 0.8119, 0.1238, 0.8075], ["Hf", 0.9095, 0.9794, 0.8235], ["O", 0.6874, 0.8376, 0.6387], ["O", 0.8268, 0.7387, 0.5783], ["O", 0.1249, 0.6238, 0.4583], ["O", 0.1157, 0.1302, 0.9932], ["O", 0.2495, 0.1979, 0.4839], ["Hf", 0.098, 0.3834, 0.6525], ["O", 0.8888, 0.8828, 0.4603], ["Hf", 0.8336, 0.8626, 0.5302], ["O", 0.038, 0.9891, 0.7818], ["O", 0.9473, 0.9506, 0.5762], ["O", 0.2885, 0.4762, 0.9485], ["Hf", 0.7746, 0.7235, 0.7472]]}, "structure_after_r2scan": {"lattice_angstrom": [[10.88, 0.0, 0.0], [0.0, 10.88, 0.0], [0.0, 0.0, 30.95]], "sites_fractional": [["Si", 0.9963, 0.9796, 0.4359], ["Si", 0.2795, 0.2653, 0.4359], ["Si", 0.0259, 0.5144, 0.4437], ["Si", 0.22, 0.7332, 0.4427], ["Si", 0.5185, 0.0301, 0.4385], ["Si", 0.7345, 0.2265, 0.4474], ["Si", 0.4805, 0.4779, 0.4385], ["Si", 0.7796, 0.7741, 0.4414], ["Si", 0.1277, 0.3748, 0.3974], ["Si", 0.3825, 0.1269, 0.391], ["Si", 0.1248, 0.8656, 0.3919], ["Si", 0.3733, 0.6298, 0.3998], ["Si", 0.6334, 0.3735, 0.3996], ["Si", 0.8772, 0.1275, 0.3996], ["Si", 0.6287, 0.8778, 0.3994], ["Si", 0.8803, 0.6225, 0.3994], ["Si", 0.0001, 0.2513, 0.3533], ["Si", 0.2506, 0.9988, 0.351], ["Si", 0.996, 0.7445, 0.3503], ["Si", 0.2519, 0.5028, 0.3528], ["Si", 0.5079, 0.2562, 0.3506], ["Si", 0.7518, 0.0023, 0.3532], ["Si", 0.501, 0.7518, 0.3542], ["Si", 0.7522, 0.5009, 0.3537], ["Si", 0.125, 0.125, 0.3076], ["Si", 0.375, 0.375, 0.3076], ["Si", 0.125, 0.625, 0.3076], ["Si", 0.375, 0.875, 0.3076], ["Si", 0.625, 0.125, 0.3076], ["Si", 0.875, 0.375, 0.3076], ["Si", 0.625, 0.625, 0.3076], ["Si", 0.875, 0.875, 0.3076], ["Si", 0.0, 0.0, 0.2636], ["Si", 0.25, 0.25, 0.2636], ["Si", 0.0, 0.5, 0.2636], ["Si", 0.25, 0.75, 0.2636], ["Si", 0.5, 0.0, 0.2636], ["Si", 0.75, 0.25, 0.2636], ["Si", 0.5, 0.5, 0.2636], ["Si", 0.75, 0.75, 0.2636], ["Si", 0.125, 0.375, 0.2197], ["Si", 0.375, 0.125, 0.2197], ["Si", 0.125, 0.875, 0.2197], ["Si", 0.375, 0.625, 0.2197], ["Si", 0.625, 0.375, 0.2197], ["Si", 0.875, 0.125, 0.2197], ["Si", 0.625, 0.875, 0.2197], ["Si", 0.875, 0.625, 0.2197], ["Si", 0.0, 0.25, 0.1758], ["Si", 0.25, 0.0, 0.1758], ["Si", 0.0, 0.75, 0.1758], ["Si", 0.25, 0.5, 0.1758], ["Si", 0.5, 0.25, 0.1758], ["Si", 0.75, 0.0, 0.1758], ["Si", 0.5, 0.75, 0.1758], ["Si", 0.75, 0.5, 0.1758], ["Si", 0.125, 0.125, 0.1318], ["Si", 0.375, 0.375, 0.1318], ["Si", 0.125, 0.625, 0.1318], ["Si", 0.375, 0.875, 0.1318], ["Si", 0.625, 0.125, 0.1318], ["Si", 0.875, 0.375, 0.1318], ["Si", 0.625, 0.625, 0.1318], ["Si", 0.875, 0.875, 0.1318], ["Si", 0.0, 0.9954, 0.0881], ["Si", 0.2516, 0.2508, 0.0846], ["Si", 0.9993, 0.4994, 0.0873], ["Si", 0.2481, 0.7525, 0.0872], ["Si", 0.4971, 0.0024, 0.0852], ["Si", 0.7472, 0.2531, 0.0888], ["Si", 0.4975, 0.4974, 0.0875], ["Si", 0.7511, 0.7528, 0.0867], ["Si", 0.1238, 0.38, 0.0409], ["Si", 0.3729, 0.1237, 0.0365], ["Si", 0.1224, 0.8736, 0.0409], ["Si", 0.3685, 0.6212, 0.0445], ["Si", 0.623, 0.3726, 0.0425], ["Si", 0.8687, 0.1216, 0.0481], ["Si", 0.6269, 0.8789, 0.0414], ["Si", 0.8739, 0.6227, 0.0428], ["Si", 0.0058, 0.2299, 0.0058], ["Si", 0.2134, 0.0229, 0.9946], ["Si", 0.0161, 0.7262, 0.9989], ["Si", 0.2272, 0.5256, 0.9958], ["Si", 0.5235, 0.2335, 0.9954], ["Si", 0.7331, 0.0281, 0.9983], ["Si", 0.5123, 0.7298, 0.0047], ["Si", 0.723, 0.5223, 0.0004], ["Hf", 0.5558, 0.7061, 0.6298], ["O", 0.6477, 0.3376, 0.6396], ["Hf", 0.5686, 0.4852, 0.7914], ["O", 0.1587, 0.8357, 0.7092], ["O", 0.3776, 0.2123, 0.7749], ["O", 0.7106, 0.9879, 0.5331], ["Hf", 0.9076, 0.3557, 0.5383], ["Hf", 0.2158, 0.2619, 0.7387], ["O", 0.059, 0.3425, 0.7172], ["O", 0.6304, 0.1314, 0.9818], ["O", 0.7597, 0.485, 0.9502], ["O", 0.7117, 0.6001, 0.6446], ["O", 0.1608, 0.0173, 0.6384], ["O", 0.2051, 0.0819, 0.7262], ["O", 0.2444, 0.3208, 0.8738], ["Hf", 0.8354, 0.816, 0.9069], ["O", 0.9223, 0.389, 0.7974], ["O", 0.5175, 0.6163, 0.579], ["Zr", 0.2313, 0.2548, 0.5503], ["O", 0.6876, 0.4559, 0.8438], ["O", 0.965, 0.625, 0.7553], ["Hf", 0.0458, 0.692, 0.6913], ["O", 0.1809, 0.2604, 0.6135], ["O", 0.5053, 0.5583, 0.9033], ["O", 0.9338, 0.2966, 0.8734], ["O", 0.2661, 0.7729, 0.8928], ["O", 0.5089, 0.4266, 0.7313], ["Hf", 0.4993, 0.4598, 0.5444], ["O", 0.5286, 0.5192, 0.4861], ["Hf", 0.9862, 0.6824, 0.8216], ["O", 0.1477, 0.2449, 0.8017], ["Hf", 0.8731, 0.8659, 0.6303], ["O", 0.6675, 0.741, 0.9092], ["O", 0.3282, 0.4111, 0.5489], ["O", 0.0763, 0.0165, 0.4779], ["Hf", 0.0288, 0.1154, 0.6072], ["O", 0.2618, 0.0719, 0.5545], ["O", 0.6168, 0.6266, 0.9914], ["Hf", 0.2551, 0.0008, 0.497], ["O", 0.283, 0.3493, 0.6865], ["O", 0.6791, 0.11, 0.7055], ["O", 0.9999, 0.831, 0.8642], ["Hf", 0.7789, 0.2104, 0.6541], ["Zr", 0.2869, 0.9678, 0.6794], ["O", 0.855, 0.8103, 0.7957], ["O", 0.5567, 0.0109, 0.7961], ["O", 0.1857, 0.5706, 0.6759], ["O", 0.8575, 0.6456, 0.8715], ["O", 0.36, 0.9066, 0.7494], ["O", 0.6219, 0.1286, 0.4569], ["O", 0.9273, 0.2564, 0.9617], ["O", 0.6234, 0.6679, 0.7887], ["O", 0.883, 0.0428, 0.6481], ["Hf", 0.4928, 0.8077, 0.775], ["O", 0.7848, 0.3354, 0.7053], ["O", 0.7834, 0.2553, 0.4975], ["O", 0.9483, 0.5233, 0.6728], ["O", 0.4448, 0.7791, 0.9616], ["Zr", 0.8728, 0.5784, 0.606], ["O", 0.8069, 0.9965, 0.952], ["O", 0.9768, 0.4465, 0.4874], ["Hf", 0.782, 0.2932, 0.829], ["O", 0.9495, 0.78, 0.9554], ["Zr", 0.5498, 0.1506, 0.7517], ["Hf", 0.6733, 0.1553, 0.5566], ["O", 0.6243, 0.8392, 0.726], ["O", 0.965, 0.258, 0.6466], ["O", 0.2229, 0.983, 0.9433], ["Hf", 0.9099, 0.4426, 0.733], ["O", 0.4177, 0.7376, 0.8301], ["O", 0.7482, 0.7406, 0.491], ["O", 0.2491, 0.4664, 0.7637], ["O", 0.7626, 0.9509, 0.8693], ["O", 0.2428, 0.0056, 0.837], ["O", 0.4676, 0.1915, 0.8638], ["O", 0.4773, 0.3011, 0.9505], ["O", 0.9966, 0.0525, 0.8806], ["O", 0.3866, 0.6559, 0.7534], ["O", 0.1219, 0.6275, 0.9827], ["O", 0.1549, 0.7545, 0.7999], ["O", 0.6357, 0.0954, 0.6184], ["Hf", 0.3959, 0.4041, 0.9074], ["O", 0.8771, 0.7928, 0.6959], ["Hf", 0.1638, 0.9165, 0.8882], ["O", 0.0057, 0.7302, 0.631], ["O", 0.2498, 0.8169, 0.4846], ["Hf", 0.601, 0.0566, 0.8588], ["Hf", 0.3403, 0.517, 0.7077], ["O", 0.7178, 0.1986, 0.8841], ["Hf", 0.3096, 0.1802, 0.8341], ["O", 0.0444, 0.2262, 0.5483], ["Hf", 0.1835, 0.9202, 0.7691], ["Hf", 0.8743, 0.1494, 0.9149], ["Hf", 0.0749, 0.3646, 0.8415], ["Hf", 0.6408, 0.4626, 0.6834], ["O", 0.4185, 0.479, 0.8288], ["O", 0.8221, 0.2219, 0.5834], ["O", 0.7898, 0.48, 0.5618], ["O", 0.4458, 0.0781, 0.6966], ["Hf", 0.5879, 0.9833, 0.667], ["O", 0.1133, 0.5449, 0.8376], ["O", 0.6311, 0.2949, 0.7869], ["O", 0.7412, 0.5462, 0.7345], ["O", 0.0134, 0.4569, 0.5924], ["O", 0.5049, 0.9316, 0.8859], ["O", 0.4417, 0.8636, 0.6511], ["O", 0.4309, 0.9973, 0.479], ["Hf", 0.2879, 0.6047, 0.8071], ["Hf", 0.4519, 0.7614, 0.8984], ["O", 0.5548, 0.2868, 0.547], ["O", 0.3773, 0.3721, 0.4494], ["Hf", 0.6964, 0.5623, 0.8979], ["O", 0.4839, 0.5826, 0.67], ["O", 0.7973, 0.1214, 0.8074], ["Hf", 0.9037, 0.982, 0.8234], ["O", 0.6857, 0.8489, 0.6357], ["O", 0.8291, 0.7475, 0.5768], ["O", 0.1232, 0.6239, 0.4575], ["O", 0.111, 0.1322, 0.9901], ["O", 0.2465, 0.1981, 0.4823], ["Hf", 0.0982, 0.3907, 0.6498], ["O", 0.8887, 0.8841, 0.4577], ["Hf", 0.8375, 0.8695, 0.5277], ["O", 0.0288, 0.0006, 0.7806], ["O", 0.9504, 0.958, 0.5748], ["O", 0.2857, 0.477, 0.9496], ["Hf", 0.7686, 0.7318, 0.7446]]}, "definitions": "The barrier for holes is the channel's valence edge less the insulator's, and that for electrons is the insulator's conduction edge less the channel's. By our own rule, the glass's valence edge passes over one filled level for every 20 anions, which in oxides usually puts it 0.2 to 0.7 eV under the highest, and with nitrogen can put it further. Its conduction edge passes over up to as many empty levels that are spread over fewer than ten atoms.", "run_times": ["r²SCAN and HSE06 on the channel's crystal in our DFT code (8 atoms): 26 s on 16 vCPUs (Intel Xeon).", "melt, quench and vibrations of the glass with PET-MAD, 6 runs (99 atoms): 1,699 to 2,197 s each on 4 vCPUs (AMD EPYC).", "r²SCAN relaxation of the glass in our DFT code, 6 runs (99 atoms): 256 to 1,039 s each on 16 vCPUs (AMD EPYC, Intel Xeon).", "levels of the glass in our DFT code, once with HSE06 and twice with dielectric-dependent PBE0, 6 runs (99 atoms): 452 to 1,726 s each on 16 vCPUs (AMD EPYC, Intel Xeon).", "melt and quench of the insulator on the channel with PET-MAD, 10 runs (215 atoms): 509 to 4,588 s each on 16 vCPUs (AMD EPYC, Intel Xeon).", "r²SCAN relaxation of the stack in our DFT code, 10 runs (215 atoms): 148 to 418 s each on 16 vCPUs (AMD EPYC, Intel Xeon)."]}